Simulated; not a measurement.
{"formula": "CsNa2SbO4", "space_group": "I-42m", "property": "electric field gradients and quadrupole couplings", "method": {"name": "r²SCAN", "program": "dft", "known_error": "In our tests on 74 crystals, 83 quadrupole couplings of various elements lay typically 10% from the measured ones, and within 25% four times in five, though small ones can be far off."}, "notes": ["The gradients are for atoms at rest. Vzz is the tensor's principal value of largest size. A coupling is the size of eQVzz/h, for the isotope's tabulated quadrupole moment Q (Stone, IAEA, INDC(NDS)-0833, 2021).", "Spin–orbit coupling is left out, which can move the gradients at and beside Sb. In our tests it moved some heavy elements' by next to nothing, and Bi's in Bi₂Se₃ by over half.", "The remaining notes are on the crystal's structure and ground state.", "The gap in r²SCAN is typically 20 to 30% too narrow, by our tests."], "structure": {"cell": {"a": 6.032, "c": 7.985}, "sites": [["Cs", "2a", 0, 0, 0], ["Na", "4d", 0, 0.5, 0.25], ["Sb", "2b", 0, 0, 0.5], ["O", "8i", 0.1794, 0.1794, 0.3615]], "relaxed_in": "r²SCAN", "starting_structure": "a calculated one from the Alexandria database"}, "values": {"sites": {"Cs": {"Vzz_1e21_V_per_m2": -1.88, "asymmetry": 0.0, "isotope": "133Cs", "quadrupole_coupling_size_MHz": 0.156, "highest_NQR_line_MHz": 0.033}, "Na": {"Vzz_1e21_V_per_m2": 1.61, "asymmetry": 0.0, "isotope": "23Na", "quadrupole_coupling_size_MHz": 4.04, "highest_NQR_line_MHz": 2.02}, "Sb": {"Vzz_1e21_V_per_m2": -1.96, "asymmetry": 0.0, "Vzz_axis": "along c", "isotope": "121Sb", "quadrupole_coupling_size_MHz": 25.7, "highest_NQR_line_MHz": 7.71}, "O": {"Vzz_1e21_V_per_m2": 11.2, "asymmetry": 0.19, "isotope": "17O", "quadrupole_coupling_size_MHz": 6.92, "highest_NQR_line_MHz": 2.06}}}, "ground_state": {"method": "r²SCAN", "program": "dft", "energy_above_hull_meV_per_atom": 75, "magnetic_order": "none"}, "notes_on_the_results": {"notes": ["By Löwdin's projections, Sb's p orbital along the axis of Vzz holds 0.62 electrons, and the two across it 0.63 each on average. These counts move charge from anions to cations, so they compare only between sites with like neighbours, and to about 0.03 electron. In our tests an imbalance of under 0.2 electron followed the gradient poorly."]}, "run_times": {"this_property": ["r²SCAN single point with electric field gradients (8 atoms, 7×7×7 k-mesh): 11 s on 4 vCPUs (Intel Xeon).", "r²SCAN single point (8 atoms, 7×7×7 k-mesh): 24 s on 4 vCPUs (Intel Xeon).", "Together these used 2.3 vCPU-minutes."]}}